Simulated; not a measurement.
{"formula": "ZrV6P4", "space_group": "P-6m2", "property": "surface energy and work function", "of": {"face": "(1 0 -1 0)", "terminations": ["2 P, with V at 0.73 Å beneath it as cut", "V, with 2 V at 0.40 Å beneath it as cut"]}, "method": {"name": "r²SCAN on a slab", "program": "dft", "known_error": "In our r²SCAN tests on four faces of Fe and Ni, work functions were 0.25 to 1.0 eV too low, and Fe's mean surface energy matched measurement; other magnets' are untested."}, "notes": ["The slab was started in the crystal's magnetic order, and no other was tried at the face.", "The surface stress is rough: in our test on one face of a metal, it went from 0.8 to 1.9 N/m with the mesh and the thickness.", "The moments are sizes, for each element's outermost atoms, however deep those lie. Each is within a sphere whose radius is about 0.4 of its atom's shortest bond, so a change in that bond at the face changes the value by that alone.", "The cut breaks 25.2 V–P (2.42 to 2.45 Å), 8.4 V–V (2.93 Å) and 8.4 Zr–V (3.02 Å) bonds per nm², for the two new faces together.", "The slab's two sides differ, so its energy and stress are their means, and any pair of numbers is in the order of the terminations.", "The slab is bare and stoichiometric. A learned potential (PET-OMat) chose its cut and starting positions, from which r²SCAN relaxed it, with its middle held. A reconstruction may have been missed, and no other thickness was tried.", "The remaining notes are on the crystal's structure and ground state.", "r²SCAN can give a metal moments that are too large, or that the real one lacks, and can choose the wrong order."], "structure": {"cell": {"a": 7.257, "c": 3.286}, "sites": [["Zr", "1a", 0, 0, 0], ["V", "3j", 0.5323, 0.4677, 0], ["V", "3k", 0.2019, 0.7981, 0.5], ["P", "1c", "1/3", "2/3", 0], ["P", "3k", 0.819, 0.181, 0.5]], "relaxed_in": "r²SCAN", "starting_structure": "a calculated one, made by putting other elements into a structure from the Materials Project or the Crystallography Open Database and relaxing it with the learned potential PET-OMat", "slab": {"atoms": 22, "thickness_A": 12.6, "surface_cell": {"a": 3.29, "b": 7.26, "gamma": 90.0}}}, "values": {"mean_surface_energy_J_per_m2": 1.99, "work_function_eV": [4.92, 4.2], "mean_tensile_surface_stress_averaged_over_directions_N_per_m": 0.5, "outer_atoms_move_out_from_slab_middle_A": [{"P": -0.04}, {"V": 0.15}], "moment_within_spheres_of_topmost_atoms_μB": [{"V": 0.38}, {"V": 1.79}], "their_moment_within_spheres_in_the_crystal_μB": [{"V": 0.39}, {"V": 0.89}]}, "ground_state": {"method": "r²SCAN", "program": "dft", "energy_above_hull_meV_per_atom": 48, "magnetic_order": "ferrimagnetic"}, "run_times": {"this_property": ["The learned potential PET-OMat, first guess at the structure, which DFT may not use (11 atoms): 9 s on 4 vCPUs (AMD EPYC).", "The learned potential PET-OMat, screening and relaxations of candidate slabs, 3 runs (at most 96 atoms): from 56 s (1 face) to 2.9 min (9 faces) on 16 vCPUs, summing to 4.9 min.", "r²SCAN relaxation in a fixed cell, 3 runs (spin-polarised, cell with vacuum): from 84 s (22 atoms, 55 k-points, 5 steps) to 6.1 min (55 atoms, 25 k-points, 6 steps) on 16 vCPUs (Intel Xeon), summing to 9.5 min.", "r²SCAN single point, 6 runs (spin-polarised): from 84 s (11 atoms, 1,496 k-points) to 8.4 min (55 atoms, 64 k-points, cell with vacuum) on 16 vCPUs (Intel Xeon), summing to 21 min.", "Together these used 9.4 vCPU-hours.", "These runs were for 3 cuts of its faces together."]}}